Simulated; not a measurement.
{"formula": "Ba2MnNbO6", "space_group": "Pnma", "property": "electric field gradients and quadrupole couplings", "method": {"name": "r²SCAN+U (U = 1.7 eV on Mn)", "program": "dft", "known_error": "In our tests on 74 crystals, none a known magnet or with a U, 83 quadrupole couplings lay typically 10% from the measured ones, but small ones can be far off, and in four salts with nearly degenerate d orbitals Fe's Mössbauer splittings were mostly 1.6 to 3 times too large."}, "notes": ["The gradients are for atoms at rest. Vzz is the tensor's principal value of largest size. A coupling is the size of eQVzz/h, for the isotope's tabulated quadrupole moment Q (Stone, IAEA, INDC(NDS)-0833, 2021). A site's number counts its element's sites in the structure's order.", "The gradients are those of the magnetic state, whose order, uneven filling of the orbitals or slight distortion can give a site a gradient or an asymmetry that the structure's symmetry forbids. Where it makes a site's atoms differ, the largest is given. An NQR line leaves out the hyperfine field of that order, which would split it.", "The remaining notes are on the crystal's structure and ground state.", "In our tests on oxides, the gap in r²SCAN with a U missed measured ones by 0.5 eV on average, and was about as often too wide as too narrow.", "r²SCAN+U can choose the wrong magnetic order, or give one to a crystal that really has none."], "caution": "The crystal's structure or ground state is in some doubt; see the notes after the results.", "structure": {"cell": {"a": 11.614, "b": 7.953, "c": 5.829}, "sites": [["Ba", "8d", 0.1251, 0.0005, 0.2364], ["Mn", "4c", 0.3738, 0.25, 0.237], ["Nb", "4c", 0.125, 0.25, 0.734], ["O", "4c", 0.0012, 0.25, 0.4817], ["O", "4c", 0.008, 0.25, 0.9663], ["O", "4c", 0.2465, 0.25, 0.9566], ["O", "4c", 0.2502, 0.25, 0.4709], ["O", "8d", 0.1258, 0.5029, 0.7299]], "relaxed_in": "r²SCAN+U (U = 1.7 eV on Mn)", "starting_structure": "a calculated one from the Alexandria database"}, "values": {"sites": {"Ba": {"Vzz_1e21_V_per_m2": 2.47, "asymmetry": 0.69, "isotope": "137Ba", "quadrupole_coupling_size_MHz": 14.1, "highest_NQR_line_MHz": 7.6}, "Mn": {"Vzz_1e21_V_per_m2": -2.74, "asymmetry": 0.3, "isotope": "55Mn", "quadrupole_coupling_size_MHz": 21.8, "highest_NQR_line_MHz": 6.44}, "Nb": {"Vzz_1e21_V_per_m2": -3.57, "asymmetry": 0.41, "Vzz_axis": "towards a neighbouring O", "isotope": "93Nb", "quadrupole_coupling_size_MHz": 27.6, "highest_NQR_line_MHz": 4.54}, "O1": {"Vzz_1e21_V_per_m2": 5.48, "asymmetry": 0.2, "isotope": "17O", "quadrupole_coupling_size_MHz": 3.39, "highest_NQR_line_MHz": 1.01}, "O2": {"Vzz_1e21_V_per_m2": 1.39, "asymmetry": 0.38, "isotope": "17O", "quadrupole_coupling_size_MHz": 0.86, "highest_NQR_line_MHz": 0.251}, "O3": {"Vzz_1e21_V_per_m2": 1.32, "asymmetry": 0.23, "isotope": "17O", "quadrupole_coupling_size_MHz": 0.815, "highest_NQR_line_MHz": 0.242}, "O4": {"Vzz_1e21_V_per_m2": 5.9, "asymmetry": 0.04, "isotope": "17O", "quadrupole_coupling_size_MHz": 3.65, "highest_NQR_line_MHz": 1.1}, "O5": {"Vzz_1e21_V_per_m2": 5.23, "asymmetry": 0.28, "isotope": "17O", "quadrupole_coupling_size_MHz": 3.24, "highest_NQR_line_MHz": 0.957}}}, "ground_state": {"method": "r²SCAN+U", "program": "dft", "energy_above_hull_meV_per_atom": 1, "magnetic_order": "antiferromagnetic"}, "notes_on_the_results": {"notes": ["By Löwdin's projections, Nb's d orbitals hold 3.11 electrons, and dxy + dx²−y² − (dxz + dyz)/2 − dz² is −0.03, with z along the axis of Vzz. These counts move charge from anions to cations, so they compare only between sites with like neighbours, and to about 0.03 electron. A positive imbalance makes Vzz more positive, but uneven p orbitals, which aren't counted, often outweigh it.", "The remaining notes are on the crystal's structure and ground state.", "In rougher runs, whose k-points may differ, another magnetic order lies only 2.8 meV per Mn above the one that is given, and has a gap in r²SCAN+U that is about 0.4 eV wider.", "The electrons with a U may settle in several states, and this is the lowest that a search found in this cell."]}, "run_times": {"this_property": ["r²SCAN+U single point with electric field gradients (40 atoms, 80 k-points, spin-polarised): 76 s on 16 vCPUs (AMD EPYC).", "r²SCAN+U single point (40 atoms, 80 k-points, spin-polarised): 2.6 min on 16 vCPUs (AMD EPYC).", "Together these used 62 vCPU-minutes."]}}